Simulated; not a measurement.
{"formula": "CaYNi4", "space_group": "F-43m", "property": "orbital make-up of the electronic states", "method": {"name": "r²SCAN, with Löwdin's projections of the states", "program": "our DFT code", "known_error": "In our tests on 61 crystals, our DFT code and VASP agreed within 0.05 eV on a centre and 1 point on a share nine times in ten, but another choice of orbitals often changes a share by 10 to 60% of itself, and typically moves a centre by 0.1 eV, or by 0.3 for an early metal's d and 0.7 for a metal's p."}, "notes": ["Our DFT code projects the states on free atoms' orbitals, made orthogonal by Löwdin's method, and our own script averages over energy, so counts and shares are approximate.", "A shell's centre is the mean energy of the middle 80% of its filled states, over all its element's atoms, and its marks are the means around their 10% and 90% points. Its count includes its share of the bonds, so a formally empty shell has one too.", "Energies are from the Fermi level, and states are counted down to −12 eV, or −17 for Y 4d. A shell may have gaps between its marks, so its centre is a mean and needn't be a level. Weight in a distant band can pull a mark far out, and the centre too.", "Densities of states are of both spins, and are converged to about 5%, except beside narrow peaks and in dips. Those at the Fermi level are averaged over about 0.1 eV, so beside a steep edge they take in its tail.", "The rest of the states lies in shells that aren't named, such as most elements' outer s, or in no orbital, as between the atoms. Most metals' empty p shells aren't projected on, so their neighbours' counts and shares take in part of that weight.", "The empty d shell of Ca is projected on for the shares, and not for the counts.", "The d shells of Ca and Y are wide enough to take in part of the neighbours' states, so their weight in the filled states and at the Fermi level can be too high."], "caution": "The crystal's structure or ground state is in some doubt; see the notes after the results.", "values": {"filled_shells": {"Y 4d": {"electrons_per_atom": 2.5, "centre_eV": -2.38, "lower_mark_eV": -4.3, "upper_mark_eV": -0.5}, "Ni 3d": {"electrons_per_atom": 8.9, "centre_eV": -1.75, "lower_mark_eV": -3.0, "upper_mark_eV": -0.6}}, "states_at_the_fermi_level_per_eV_per_atom": 0.96, "mean_states_per_eV_per_atom_in_ranges_from_the_fermi_level": {"−1.5 to 0 eV": 1.76, "−0.3 to 0 eV": 1.1, "0 to 0.3 eV": 0.51, "0 to 1.5 eV": 0.57}, "shares_at_the_fermi_level_percent": {"Ni 3d": 69, "Y 4d": 10, "Ca 3d": 4, "the rest": 17}, "states_at_the_fermi_level_per_eV_per_atom_of_its_element": {"Ca 3d": 0.25, "Y 4d": 0.55, "Ni 3d": 0.99}}, "structure": {"cell": {"a": 7.113}, "sites": [["Ca", "4a", 0, 0, 0], ["Y", "4c", 0.25, 0.25, 0.25], ["Ni", "16e", 0.6251, 0.6251, 0.6251]], "relaxed_in": "r²SCAN", "starting_structure": "a calculated one from the Open Quantum Materials Database"}, "ground_state": {"method": "r²SCAN", "program": "our DFT code", "energy_above_hull_meV_per_atom": 29, "magnetic_order": "ferromagnetic", "kind_of_order_is_decided_in_this_method": false}, "notes_on_the_results": {"notes": ["Within 1.5 eV of the Fermi level the density of states, per eV and atom and averaged over about 0.1 eV, is highest (3.03) at −1.00 eV. It stays above half of that from −2.58 to −0.63 eV, which reaches beyond those 1.5 eV. Within 1.5 eV of the Fermi level it is lowest (0.27) at +0.30 eV.", "The remaining notes are on the crystal's structure and ground state.", "The magnetic order is undecided, since the lowest states are too close to rank with confidence. DFT often gives a metal weak moments that the real one lacks, so this one's may not be real."]}, "run_times": {"this_property": ["Our DFT code, r²SCAN single point with density of states, 2 runs (6 atoms, 9×9×9 k-mesh, 16×16×16 k-mesh for the density of states, spin-polarised): 80 to 93 s each on 4 vCPUs (AMD EPYC).", "Of these, the runs added for the analysis of the shells (methods run: r²SCAN) used 5.3 vCPU-minutes.", "Of these, the runs added for the analysis of the Fermi level (methods run: r²SCAN) used 6.2 vCPU-minutes.", "A calculation may also rest on runs that weren't added for it."]}}